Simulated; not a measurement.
{"formula": "Zn2SnSiAs4", "space_group": "I-42m", "property": "surface energy and band edges", "of": {"face": "(1 0 1)", "terminations": ["Sn, with As at 0.71 Å beneath it as cut", "As, with Zn at 0.56 Å beneath it as cut"]}, "method": {"name": "r²SCAN on a slab, with HSE06 for the band edges that are marked so", "program": "dft", "known_error": "In our tests on ten faces, ionisation energies were on average 0.4 eV off in HSE06 and 0.8 in r²SCAN, and up to 1.1 and 1.7 too low (MgO), and seven faces' affinities 0.3 and 0.4 eV off on average, and up to 0.9 and 1.2; the surface energy is untested."}, "notes": ["The band edges are the crystal's own, and leave out the face's states in the gap, which either side may hold.", "The cut breaks 5.5 Sn–As (2.64 Å) and 5.5 Zn–As (2.44 Å) bonds per nm², for the two new faces together.", "The slab's two sides differ, so its energy and stress are their means, and any pair of numbers is in the order of the terminations.", "The slab is bare and stoichiometric. A learned potential (PET-OMat) chose its cut and starting positions, from which r²SCAN relaxed it, with its middle held. A reconstruction may have been missed.", "The values leave out spin–orbit coupling."], "caution": "Some of these results are doubtful; see the notes after them.", "values": {"mean_surface_energy_J_per_m2": 0.89, "ionisation_energy_eV": [4.47, 4.94], "electron_affinity_eV": [4.09, 4.56], "ionisation_energy_hse06_eV": [4.65, 5.06], "electron_affinity_hse06_eV": [3.91, 4.31], "empty_surface_states_below_conduction_bottom_eV": 0.3, "mean_tensile_surface_stress_averaged_over_directions_N_per_m": 1.7, "outer_atoms_move_out_from_slab_middle_A": [{"Sn": -0.53}, {"As": -0.15}]}, "structure": {"cell": {"a": 5.702, "c": 11.432}, "sites": [["Zn", "4d", 0, 0.5, 0.25], ["Sn", "2a", 0, 0, 0], ["Si", "2b", 0, 0, 0.5], ["As", "8i", 0.2297, 0.2297, 0.3697]], "relaxed_in": "r²SCAN", "starting_structure": "a calculated one from the Alexandria database", "slab": {"atoms": 32, "thickness_A": 20.4, "surface_cell": {"a": 5.7, "b": 7.0, "gamma": 114.1}}}, "ground_state": {"method": "r²SCAN", "program": "dft", "energy_above_hull_meV_per_atom": 15, "magnetic_order": "none"}, "notes_on_the_results": {"notes": ["Relaxing moves Sn atoms by up to 1.1 Å, so the values are of a face that has rearranged, and may no longer end as it was cut.", "Another cut of this face gives 0.84 J/m².", "The remaining notes are on the crystal's structure and ground state.", "In r²SCAN, a gap as narrow as this crystal's is often half the real one, or less."]}, "run_times": {"this_property": ["The learned potential PET-OMat, first guess at the structure, which DFT may not use (8 atoms): 9 s on 4 vCPUs (Intel Xeon).", "The learned potential PET-OMat, screening and relaxations of candidate slabs, 3 runs (at most 128 atoms): from 44 s (1 face) to 5.8 min (13 faces) on 16 vCPUs (AMD EPYC), summing to 7.5 min.", "r²SCAN relaxation in a fixed cell, 11 runs (cell with vacuum): from 14 s (24 atoms, 16 k-points, 4 steps) to 85 s (24 atoms, 16 k-points, 15 steps) on 16 vCPUs, summing to 9.0 min.", "r²SCAN single point, 11 runs: from 13 s (8 atoms, 150 k-points) to 2.0 min (8 atoms, 1,040 k-points) on 4 vCPUs (AMD EPYC), summing to 7.3 min.", "r²SCAN single point, 14 runs (cell with vacuum): from 11 s (32 atoms, 25 k-points) to 86 s (32 atoms, 80 k-points) on 16 vCPUs (AMD EPYC), summing to 9.5 min.", "r²SCAN single point with band energies, 4 runs (cell with vacuum): from 32 s (32 atoms, 25 k-points, bands at 28 k-points) to 2.4 min (64 atoms, 15 k-points, bands at 18 k-points) on 16 vCPUs (AMD EPYC), summing to 5.8 min.", "r²SCAN single point with band energies, 2 runs (8 atoms, bands at 1 k-point): 7 s (75 k-points) and 11 s (5×5×5 k-mesh) on 4 vCPUs (AMD EPYC).", "HSE06 single point with band energies (8 atoms, 75 k-points, bands at 2 k-points): 17 s on 16 vCPUs (AMD EPYC).", "HSE06 single point, 5 runs (cell with vacuum): from 54 s (24 atoms, 9 k-points) to 2.8 min (48 atoms, 6 k-points) on 16 vCPUs (AMD EPYC), summing to 7.0 min.", "Together these used 11 vCPU-hours.", "These runs were for 5 cuts of its faces together."]}}